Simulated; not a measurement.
{"film": "amorphous In–Ga–Zn oxide (In:Ga:Zn = 2:1:3)", "defect": "one added H", "series": "Added H atoms in amorphous In–Ga–Zn oxide (In:Ga:Zn = 2:1:3), from site to site", "method": "Plane-wave PAW DFT in our DFT code, at the one k-point (¼, ¼, ¼) and at the film's own fixed lattice. r²SCAN found the structures, with the middle of a smooth cutoff at 330 eV in the searches and then at 540 eV. HSE06, DD-PBE0 and HISS are single points at those structures, at 510 eV. DD-PBE0 has 1/ε∞ = 0.26 of exact exchange, by the film's calculated ε∞, and HISS is a double range-separated hybrid. An even number of electrons was relaxed without spin, and then tested for a lower magnetic state in r²SCAN, but in the hybrids only at saddles with a narrow gap. \"HSE06, relaxed\" is no single point, but has each structure converged again in HSE06. At each charge DFT relaxed starting structures about the site, and for a full shell that stayed there a learned potential proposed more. The lowest form at the site was taken, which needn't be the lowest in the cell. Where hops were searched, it then settled, step by step, into any lower minimum that it reaches with its electrons kept, either over less than 0.2 eV or, if that minimum is no hop away, by a way no higher than its lowest hop. Values are for the settled form unless they say otherwise. H was searched throughout one sphere, of radius 3.5 Å about an O, so its forms lie at different places. At +1 it's a hydroxyl. At −1 it was searched as H⁻ on metal, and separately as a hydroxyl beside two electrons that metals trap within 4.2 Å of the H, and a level takes the lower of those in each method unless it says otherwise. That second search mostly began by drawing two metals together as the O between them made way. It had no learned potential, hops or settling, so how fast its form arises is unknown, and charge 0 wasn't started from it. A hop moves an O or H by over 1.5 Å to another site, or changes what an H is bonded to. It keeps any trapped electrons at every minimum and saddle on its way, and in r²SCAN has a barrier back of at least 0.15 eV. Its barrier is r²SCAN's highest saddle over the start, with no zero-point energy or correction for images. Where it has several, those within 0.1 eV of that one were tested too, and some lower ones, as where its prefactor is large. Its rate adds the waiting time over any of them that lengthens the wait by a quarter or more in some method. An untested one may still be the slowest. A rate is along that one way, and counts no time in any minimum but the start. A hop's end may fall further. A single hop may be undone, so these aren't the activation energies of diffusion. Climbing-image nudged elastic bands (NEBs) ran towards the likeliest neighbouring minima. A saddle was sought at each hump, and any that converged was relaxed down both sides, until saddles, or NEBs with no hump, joined the two ends, or a few rounds had run. The lowest hops found are given, with each sort of end in turn. Rates are from harmonic transition-state theory with quantum modes and no thermal expansion, times Skodje and Truhlar's tunnelling factor for a parabolic barrier. A prefactor is one saddle's rate divided by exp(−barrier/kT), so it includes the zero-point energy, which the barrier leaves out. Every method's rate has r²SCAN's prefactor, in which any other mode within 15 cm⁻¹ of zero counts as 15. The modes are the whole cell's, at the lower cutoff. Structures and charges are r²SCAN's. In, Ga and Zn count as bonded to O within 2.65, 2.35 and 2.5 Å, and to H within 2.45, 2.2 and 2.25. A bond to O is broken or made if it passes that by 0.15 Å on both sides. Coordinates are in Å from the O, the vacant site, the H or the middle of two H.", "film's_making": "The film is modelled by 7 cubic, periodic and stoichiometric cells of 162 atoms, with no surface and no hydrogen of their own. A learned potential cooled each from a melt, at 10 K/ps from 1,900 to 700 K, at no pressure. 3 more of this film's cells were dropped for beginning to crystallise. r²SCAN relaxed the cells to zero pressure, though a cube keeps a shear stress of about 1 GPa, and aged them: it put a vacancy (neutral, and +2) or a proton at each O, or a hydride beside each metal atom, relaxed, undid that and relaxed again, and kept any form that was over 0.04 eV lower with no O–O or metal–metal bond. A wider search can still find lower ones. A sputtered or ALD film isn't made so, and its structure may differ.", "known_errors": "At 34 sites r²SCAN's search was repeated with twice the effort and another seed. Of their 50 lowest barriers, 37 stayed within 0.05 eV. The rest moved by a median of 24%, and three several-fold, mostly as the defect began in another form. At the full cutoff and with opposite finite differences, 12 hops' r²SCAN prefactors moved by 0.08 of a decade (root mean square; 20%), but the harmonic approximation itself wasn't tested. Converged again in cells eight times as large, in r²SCAN at the lower cutoff, 61 barriers moved by 0.10 eV (root mean square; 12% of their mean), and most where the defect rearranges the film widely. Nine more had saddles whose filled level lay over r²SCAN's conduction edge or within 0.3 eV of it, and at least four of those ionised. Even with their electrons kept at the defect, the nine fell by 25% on average (17% in HSE06 at those structures), and two by over 75%. At the same structures, 31 r²SCAN barriers differed in VASP by 0.05 eV (root mean square; 6%). Against the RPA at the same structures, 36 barriers of defects with H were on average 12% lower in r²SCAN, and 7 to 8% in HSE06 and DD-PBE0, while HISS's scattered by 12%. For 24 of bare vacancies, the root mean square difference was 5% in HSE06 and DD-PBE0, 10% in r²SCAN and 14% in HISS. ", "lab_check": "We found no measurement of single hops in a film, or of H⁻'s, so only H⁺'s long-range diffusion was tested. For H⁺ in crystalline In₂O₃, HSE06's diffusivity at 450 °C was 6 times the measured one, within our bar of 30 times, but its activation energy was 44% (0.21 eV) too high, which misses our bar of 25%. In amorphous InGaZnO₄, HSE06's diffusivity (a geometric mean of eight cells) was off from four measured ones by a factor of 12 (from the logarithms' root mean square), within the bar of 30, being about 12 times too low at 100 °C and 19 times too high at 400. Its activation energy was 54% (0.44 eV) over the slope through those four, which misses the bar of 25%, and the other methods' were 46 to 68% over. The search was widened after the first comparison, in which HSE06 had a factor of 14 and 61%. The four are from one study, by way of a later paper's figure, of films rich in H whose ratio we took to be 1:1:1, and don't lie on one line: deuterium's slope up to 200 °C is 0.89 eV, and H's from 300 °C is 1.29. In crystalline ZnO, where we set no bar as measured slopes disagree, HSE06's diffusivity at 300 °C was about 85 times two measured ones, which traps may lower. Models of films' anneals and transistors' drift that were built on like calculations have missed their tests against measurements.", "cell": {"atoms": "In24 Ga12 Zn36 O90", "side_Å": 12.76, "film's_density_g/cm³": 6.06}, "site": "cell 7, site 161, an O that was chosen at random, apart from its cell's others", "charges": [{"charge": "+1", "start": {"hydrogen_is": "a hydroxyl", "hydrogen": [{"nearest_O_Å": 0.995, "next_O_Å": 1.77, "between_those_O_Å": 2.75, "nearest_O's_metals": "Zn at 2.00 Å (4 O), Zn at 2.04 Å (4 O), In at 2.46 Å (6 O)", "Bader_charge_e": 0.61}]}, "search": "32 relaxations at neighbouring places, 69 NEBs and 90 saddles", "hops": [{"hop": "the proton moves to another O", "saddles_on_the_way": 3, "at_the_highest": "a rearrangement on the way", "H_moves_Å": [1.02], "film's_change": {"furthest_move": "In by 1.71 Å", "move_over_0.5_Å": "1 In, 1 Zn and 1 O", "bonds_broken": "4 In–O and 2 Zn–O", "bonds_made": "3 In–O and 1 Zn–O"}, "saddle": {"its_unstable_mode_moves_most": "In", "hydrogen": [{"nearest_O_Å": 0.976, "next_O_Å": 2.02, "between_those_O_Å": 2.8, "nearest_O's_metals": "Zn at 2.01 Å (4 O), In at 2.25 Å (5 O), In at 2.26 Å (6 O)", "Bader_charge_e": 0.59}], "moving_O's_metals": "Zn at 2.01 Å (4 O), In at 2.17 Å (6 O), In at 2.39 Å (6 O), In at 2.53 Å (6 O)", "atoms_within_3.5_Å_of_the_moving_O_xyz": "O 0.00 0.00 0.00; Zn -0.59 0.29 1.89; In 1.08 -1.85 0.39; In -1.12 2.02 -0.62; In 0.98 0.01 -2.33; In -2.44 -1.29 0.17; O -0.80 -2.65 -0.57; O -2.63 0.54 -0.87; O -1.65 1.94 1.45; O 1.88 -1.65 -1.61; O -0.06 1.80 -2.52; O -1.83 -1.48 2.20; H -0.62 -2.83 -1.51; O 3.04 -1.09 0.97; O 0.93 -2.33 2.38; O 0.44 3.41 -0.45", "imaginary_wavenumber_cm⁻¹": 66}, "end": {"hydrogen_is": "a hydroxyl", "hydrogen": [{"nearest_O_Å": 0.976, "next_O_Å": 1.99, "between_those_O_Å": 2.78, "nearest_O's_metals": "Zn at 1.99 Å (4 O), In at 2.25 Å (6 O), In at 2.29 Å (6 O)", "Bader_charge_e": 0.6}]}, "end_over_the_start_eV": {"r²SCAN": 0.38, "HSE06": 0.29, "DD-PBE0": 0.28, "HISS": 0.18, "HSE06, relaxed": 0.27}, "barrier_eV": {"r²SCAN": 0.62, "HSE06": 0.57, "DD-PBE0": 0.57, "HISS": 0.53, "HSE06, relaxed": 0.55}, "barrier's_range_across_methods": {"eV": 0.09, "percent_of_their_mean": 16}, "zero-point_change_eV": 0.0, "rates": {"100 °C": {"prefactor_THz": 16.0, "log10_of_the_rate_per_second": {"r²SCAN": 4.8, "HSE06": 5.5, "DD-PBE0": 5.5, "HISS": 6.0, "HSE06, relaxed": 5.8}, "range_in_decades": 1.2, "H's_rate_over_D's": 1.0}, "250 °C": {"prefactor_THz": 16.0, "log10_of_the_rate_per_second": {"r²SCAN": 7.2, "HSE06": 7.7, "DD-PBE0": 7.8, "HISS": 8.1, "HSE06, relaxed": 7.9}, "range_in_decades": 0.9, "H's_rate_over_D's": 1.0}, "400 °C": {"prefactor_THz": 17.0, "log10_of_the_rate_per_second": {"r²SCAN": 8.6, "HSE06": 9.0, "DD-PBE0": 9.0, "HISS": 9.2, "HSE06, relaxed": 9.1}, "range_in_decades": 0.7, "H's_rate_over_D's": 1.0}}}, {"hop": "the proton moves to another O", "saddles_on_the_way": 3, "H_moves_Å": [3.64], "film's_change": {"furthest_move": "Zn by 1.22 Å", "move_over_0.5_Å": "1 Zn", "bonds_broken": "1 Zn–O", "bonds_made": "2 Zn–O"}, "saddle": {"its_unstable_mode_moves_most": "H", "hydrogen": [{"nearest_O_Å": 1.211, "next_O_Å": 1.23, "between_those_O_Å": 2.39, "nearest_O's_metals": "Zn at 1.99 Å (5 O), In at 2.28 Å (6 O), In at 2.37 Å (6 O)", "Bader_charge_e": 0.6}], "atoms_within_3.5_Å_of_the_moving_H_xyz": "H 0.00 0.00 0.00; O 1.15 0.37 -0.11; O -1.21 0.12 0.20; In -0.20 1.93 0.85; Zn 1.68 -1.53 0.24; In -2.04 -0.11 -1.71; O 1.19 -1.55 2.23; O 0.09 1.36 2.88; O -1.80 -2.39 -1.21; O -1.31 1.60 -2.70; O -0.10 3.31 -0.82; In -3.13 0.38 1.38; In 3.20 1.00 0.91; O 1.98 2.79 0.72", "imaginary_wavenumber_cm⁻¹": 1007}, "end": {"hydrogen_is": "a hydroxyl", "hydrogen": [{"nearest_O_Å": 0.969, "next_O_Å": 2.5, "between_those_O_Å": 3.31, "nearest_O's_metals": "In at 2.17 Å (5 O), In at 2.23 Å (6 O), In at 2.24 Å (6 O)", "Bader_charge_e": 0.6}]}, "end_over_the_start_eV": {"r²SCAN": -0.1, "HSE06": -0.06, "DD-PBE0": -0.06, "HISS": -0.05, "HSE06, relaxed": -0.06}, "barrier_eV": {"r²SCAN": 0.74, "HSE06": 0.77, "DD-PBE0": 0.77, "HISS": 0.79, "HSE06, relaxed": 0.77}, "barrier's_range_across_methods": {"eV": 0.05, "percent_of_their_mean": 6}, "zero-point_change_eV": -0.12, "rates": {"100 °C": {"prefactor_THz": 570.0, "log10_of_the_rate_per_second": {"r²SCAN": 4.8, "HSE06": 4.4, "DD-PBE0": 4.3, "HISS": 4.1, "HSE06, relaxed": 4.4}, "range_in_decades": 0.7, "H's_rate_over_D's": 5.1}, "250 °C": {"prefactor_THz": 160.0, "log10_of_the_rate_per_second": {"r²SCAN": 7.1, "HSE06": 6.8, "DD-PBE0": 6.7, "HISS": 6.6, "HSE06, relaxed": 6.8}, "range_in_decades": 0.5, "H's_rate_over_D's": 3.0}, "400 °C": {"prefactor_THz": 85.0, "log10_of_the_rate_per_second": {"r²SCAN": 8.4, "HSE06": 8.2, "DD-PBE0": 8.1, "HISS": 8.0, "HSE06, relaxed": 8.2}, "range_in_decades": 0.4, "H's_rate_over_D's": 2.4}}}, {"hop": "the proton moves to another O", "saddles_on_the_way": 3, "H_moves_Å": [4.09], "film's_change": {"furthest_move": "Zn by 1.14 Å", "move_over_0.5_Å": "1 Zn", "bonds_broken": "1 In–O and 2 Zn–O", "bonds_made": "2 Zn–O"}, "saddle": {"its_unstable_mode_moves_most": "H", "hydrogen": [{"nearest_O_Å": 1.242, "next_O_Å": 1.26, "between_those_O_Å": 2.41, "nearest_O's_metals": "Zn at 2.00 Å (4 O), Zn at 2.04 Å (4 O), In at 2.20 Å (5 O)", "Bader_charge_e": 0.58}], "atoms_within_3.5_Å_of_the_moving_H_xyz": "H 0.00 0.00 0.00; O -0.54 -0.33 -1.07; O -0.12 0.47 1.17; Zn -1.56 1.09 -0.03; Zn -0.48 -2.30 -0.70; Zn -0.88 -1.18 1.97; O 0.30 -2.49 1.17; Zn 2.67 0.44 -0.74; O 2.41 -1.47 -0.62; Ga 2.04 -1.81 1.09; In -0.01 0.22 -3.13; O 2.47 1.93 0.47; In 1.68 1.41 2.35; O 1.91 0.87 -2.56; O -1.70 2.57 -1.26; O 2.43 -0.52 2.32", "imaginary_wavenumber_cm⁻¹": 1274}, "end": {"hydrogen_is": "a hydroxyl", "hydrogen": [{"nearest_O_Å": 0.987, "next_O_Å": 1.91, "between_those_O_Å": 2.89, "nearest_O's_metals": "Zn at 2.05 Å (4 O), Zn at 2.13 Å (5 O), In at 2.25 Å (5 O)", "Bader_charge_e": 0.59}]}, "end_over_the_start_eV": {"r²SCAN": 0.17, "HSE06": 0.18, "DD-PBE0": 0.18, "HISS": 0.23, "HSE06, relaxed": 0.17}, "barrier_eV": {"r²SCAN": 1.0, "HSE06": 1.03, "DD-PBE0": 1.04, "HISS": 1.12, "HSE06, relaxed": 1.03}, "barrier's_range_across_methods": {"eV": 0.12, "percent_of_their_mean": 12}, "zero-point_change_eV": -0.1, "rates": {"100 °C": {"prefactor_THz": 110.0, "log10_of_the_rate_per_second": {"r²SCAN": 0.6, "HSE06": 0.2, "DD-PBE0": 0.1, "HISS": -1.1, "HSE06, relaxed": 0.2}, "range_in_decades": 1.7, "H's_rate_over_D's": 7.1}, "250 °C": {"prefactor_THz": 22.0, "log10_of_the_rate_per_second": {"r²SCAN": 3.7, "HSE06": 3.5, "DD-PBE0": 3.4, "HISS": 2.6, "HSE06, relaxed": 3.5}, "range_in_decades": 1.2, "H's_rate_over_D's": 3.3}, "400 °C": {"prefactor_THz": 11.0, "log10_of_the_rate_per_second": {"r²SCAN": 5.6, "HSE06": 5.4, "DD-PBE0": 5.3, "HISS": 4.7, "HSE06, relaxed": 5.4}, "range_in_decades": 0.9, "H's_rate_over_D's": 2.5}}}], "notes": ["It also shifts to and from a neighbouring place, over less than 0.2 eV and with too low a barrier back to count as a hop."]}, {"charge": "−1", "start": {"hydrogen_is": "H on metal", "hydrogen": [{"nearest_O_Å": 2.443, "its_metals": "Zn at 1.63 Å (3 O), Zn at 1.66 Å (4 O)", "Bader_charge_e": -0.41}]}, "search": "22 relaxations at neighbouring places, 15 NEBs and 16 saddles", "ionising": "It can give electrons to the conduction band, as it becomes a hydroxyl. In r²SCAN the lowest such way found has its top 1.07 eV over the start. That is only an upper bound, and has no rate, since the band lies well over its true edge at this k-point.", "hops": [{"hop": "H moves among the metals", "saddles_on_the_way": 2, "H_moves_Å": [3.27], "film's_change": {"furthest_move": "O by 0.82 Å", "move_over_0.5_Å": "2 O and 2 Zn", "bonds_broken": "1 Ga–O and 1 Zn–O", "bonds_made": "2 Zn–O"}, "saddle": {"its_unstable_mode_moves_most": "Zn", "hydrogen": [{"nearest_O_Å": 2.42, "its_metals": "Zn at 1.63 Å (4 O), Zn at 1.64 Å (3 O)", "Bader_charge_e": -0.41}], "moving_O's_metals": "Zn at 1.99 Å (4 O), In at 2.13 Å (6 O), In at 2.18 Å (6 O)", "atoms_within_3.5_Å_of_the_moving_O_xyz": "O 0.00 0.00 0.00; Zn -0.54 1.86 0.46; In 0.73 -0.07 -2.00; In -1.86 -1.09 -0.31; H -1.32 1.85 -0.97; Zn 1.87 0.71 1.68; O -0.87 -1.50 -2.17; O 1.30 2.45 0.92; O -0.78 -3.05 0.45; O -1.36 1.84 2.26; O 2.24 -1.68 -1.64; O -2.66 -1.24 1.63", "imaginary_wavenumber_cm⁻¹": 48}, "end": {"hydrogen_is": "H on metal", "hydrogen": [{"nearest_O_Å": 2.362, "its_metals": "Zn at 1.82 Å (4 O), In at 1.97 Å (6 O), Zn at 2.07 Å (4 O)", "Bader_charge_e": -0.47}]}, "end_over_the_start_eV": {"r²SCAN": -0.13, "HSE06": -0.15, "DD-PBE0": -0.14, "HISS": -0.06}, "barrier_eV": {"r²SCAN": 0.34, "HSE06": 0.38, "DD-PBE0": 0.39, "HISS": 0.47, "HSE06, relaxed": 0.39}, "barrier's_range_across_methods": {"eV": 0.13, "percent_of_their_mean": 34}, "zero-point_change_eV": -0.03, "other_saddles_that_slow_it": [{"over_r²SCAN's_highest_eV": {"r²SCAN": -0.02, "HSE06": 0.03, "DD-PBE0": 0.03, "HISS": 0.13}, "imaginary_wavenumber_cm⁻¹": 107, "zero-point_change_eV": -0.09, "prefactor_THz": {"100 °C": 99.0, "250 °C": 63.0, "400 °C": 52.0}}], "rates": {"100 °C": {"prefactor_THz": 6.3, "log10_of_the_rate_per_second": {"r²SCAN": 8.2, "HSE06": 7.6, "DD-PBE0": 7.4, "HISS": 5.9, "HSE06, relaxed": 7.4}, "range_in_decades": 2.4, "H's_rate_over_D's": 1.0}, "250 °C": {"prefactor_THz": 5.7, "log10_of_the_rate_per_second": {"r²SCAN": 9.5, "HSE06": 9.0, "DD-PBE0": 8.9, "HISS": 7.9, "HSE06, relaxed": 8.9}, "range_in_decades": 1.6, "H's_rate_over_D's": 1.0}, "400 °C": {"prefactor_THz": 5.5, "log10_of_the_rate_per_second": {"r²SCAN": 10.2, "HSE06": 9.8, "DD-PBE0": 9.7, "HISS": 8.9, "HSE06, relaxed": 9.7}, "range_in_decades": 1.2, "H's_rate_over_D's": 1.0}}, "notes": ["At the end, relaxing in HSE06 led to another structure, with a move of 0.7 Å, so that has no value.", "Its rates, and H's over D's (in r²SCAN), count the other saddle given too, while the barrier and the prefactor beside them are those of r²SCAN's highest alone. A height over it is from single points at both saddles, as the search left them, with spin tested only at a narrow gap. Relaxed HSE06 takes HSE06's."]}, {"hop": "from H on metal to a hydroxyl", "saddles_on_the_way": 1, "H_moves_Å": [2.37], "film's_change": {"furthest_move": "O by 0.86 Å", "move_over_0.5_Å": "1 O and 1 Zn", "bonds_broken": "1 Zn–O", "bonds_made": "1 Zn–O"}, "saddle": {"its_unstable_mode_moves_most": "H", "hydrogen": [{"nearest_O_Å": 1.367, "next_O_Å": 2.68, "between_those_O_Å": 2.84, "nearest_O's_metals": "Zn at 1.90 Å (4 O), Ga at 2.00 Å (5 O), Zn at 2.03 Å (4 O)", "its_metals": "Zn at 1.76 Å (3 O), Zn at 1.76 Å (3 O)", "Bader_charge_e": -0.04}], "atoms_within_3.5_Å_of_the_moving_H_xyz": "H 0.00 0.00 0.00; O -1.11 0.54 0.59; Zn 1.18 -1.17 0.58; Zn 0.61 0.07 -1.65; Zn -0.10 2.28 0.26; Zn -2.26 -0.51 -0.48; O 0.22 -1.22 2.38; Ga -0.83 0.41 2.56; O -1.48 -0.57 -2.46; O 0.81 1.93 -2.21; O -0.17 2.13 2.29; O 1.29 -2.95 -0.08; O 2.04 2.48 0.47; O 3.00 -0.63 1.15; Zn 2.58 1.23 1.90; O 1.52 -1.16 -2.86", "imaginary_wavenumber_cm⁻¹": 1098}, "end": {"hydrogen_is": "a hydroxyl", "hydrogen": [{"nearest_O_Å": 0.983, "next_O_Å": 2.46, "between_those_O_Å": 2.68, "nearest_O's_metals": "Zn at 1.89 Å (5 O), Ga at 1.96 Å (5 O)", "Bader_charge_e": 0.46}], "trapped_electrons": {"of_the_highest_filled_level": "Zn with 3 O has 17% (and gains 0.59 e), Zn with 3 O has 11% (and gains 0.27 e), Zn with 4 O has 7% (and gains 0.22 e)", "closest_of_those_metals": "Zn–Zn at 2.58 Å, against 2.88 in the perfect film"}}, "end_over_the_start_eV": {"r²SCAN": 0.33, "HSE06": 0.3, "DD-PBE0": 0.31, "HISS": 0.49, "HSE06, relaxed": 0.28}, "barrier_eV": {"r²SCAN": 0.78, "HSE06": 0.85, "DD-PBE0": 0.87, "HISS": 1.06, "HSE06, relaxed": 0.84}, "barrier's_range_across_methods": {"eV": 0.28, "percent_of_their_mean": 32}, "zero-point_change_eV": -0.1, "rates": {"100 °C": {"prefactor_THz": 410.0, "log10_of_the_rate_per_second": {"HSE06": 3.1, "DD-PBE0": 2.8, "HISS": 0.3, "HSE06, relaxed": 3.3}, "range_in_decades": 3.0, "H's_rate_over_D's": 3.5}, "250 °C": {"prefactor_THz": 140.0, "log10_of_the_rate_per_second": {"HSE06": 6.0, "DD-PBE0": 5.7, "HISS": 3.9, "HSE06, relaxed": 6.1}, "range_in_decades": 2.1, "H's_rate_over_D's": 2.2}, "400 °C": {"prefactor_THz": 93.0, "log10_of_the_rate_per_second": {"HSE06": 7.6, "DD-PBE0": 7.4, "HISS": 6.0, "HSE06, relaxed": 7.7}, "range_in_decades": 1.6, "H's_rate_over_D's": 1.8}}, "notes": ["At the saddle, in r²SCAN, the highest filled level lies over the conduction edge or within 0.3 eV of it, so in a larger cell the band may take its electrons.", "At the end, in r²SCAN, the highest filled level lies over the conduction edge or within 0.3 eV of it, so in a larger cell the band may take its electrons."]}]}], "note_on_the_runs": "A run of rough relaxations has up to four, with the time of all and the steps of the longest.", "run_times": ["rough r²SCAN relaxations of a search, in our DFT code, 16 runs (163 atoms): 102 to 1,175 s each on 4 vCPUs (AMD EPYC, Intel Xeon).", "rough r²SCAN bands, with their saddles and descents, in our DFT code, 32 runs (163 atoms): 238 to 3,632 s each on 8 vCPUs (AMD EPYC, Intel Xeon).", "rough r²SCAN bands, with their saddles and descents, in our DFT code, 52 runs (163 atoms): 245 to 5,765 s each on 4 vCPUs (AMD EPYC, Intel Xeon).", "r²SCAN saddle search and single point, in our DFT code, 6 runs (163 atoms): 194 to 769 s each on 8 vCPUs (AMD EPYC, Intel Xeon).", "single points in HSE06, DD-PBE0, HISS, with the search for lower states, in our DFT code, 10 runs (163 atoms): 41 to 150 s each on one H100.", "HSE06 saddle search and single point, in our DFT code, 5 runs (163 atoms): 28 to 31 s each on one H100.", "r²SCAN relaxation and single point, in our DFT code, 5 runs (163 atoms): 149 to 326 s each on 8 vCPUs (AMD EPYC, Intel Xeon).", "HSE06 relaxation and single point, in our DFT code, 5 runs (163 atoms): 27 to 34 s each on one H100.", "the whole cell's rough r²SCAN force constants, by finite differences, in our DFT code, 8 runs (163 atoms): 169 to 270 s each on one H100.", "single points in r²SCAN, HSE06, DD-PBE0, HISS, with the search for lower states, in our DFT code, 2 runs (163 atoms): 46 to 50 s each on one H100."]}